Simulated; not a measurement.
{"material": "Zr₅Ge₃ on ZnO(0001)", "family": "contacts to zinc oxide and gallium oxide", "design": {"semiconductor": "ZnO", "face": "(0001)", "contact": "Zr5Ge3"}, "name": "Zr₅Ge₃ on ZnO(0001)", "semiconductor": "ZnO", "semiconductor_face": "(0001)", "contact": "Zr5Ge3", "contact_structure": "Mn₅Si₃ type", "contact_space_group": "P6_3/mcm", "spin": "none, so any magnetic order is left out", "terminating_element": null, "segregated_element": null, "method": "Periodic cells of alternating semiconductor and contact, each with two interfaces and its own orientation of the contact, which takes the strain. The learned potential PET-MAD chose each cell's endings and arrangement. Our DFT code then relaxed all but the semiconductor's middle in r²SCAN (PAW, 480 eV). A barrier joins r²SCAN's Fermi level to the bulk's HSE06 band edges through the electrostatic potential in that middle, with spin–orbit coupling in the valence edge. It is the named face's, and the interface energy is the mean of that face's and the opposite one's. The interface energy is against the bulk semiconductor and the strained contact, whose strain energy is the learned potential's, at the chemical potentials given, which are in the middle of any range that is left free, and against the pure element for any added atoms. That with no reservoir has each cell at the potentials that favour it least, of those that the two crystals allow. A relaxation has settled once its forces are under 0.12 eV/Å and the next step promises under 0.03 eV, or once they are under 0.35 eV/Å and two steps have gained under 0.03 eV.", "check_against_measurements": {"summary": "This method failed its comparison with measurements on such contacts. Against published electron barriers of 28 contacts on ZnO and β-Ga₂O₃, it was 0.57 eV off (root mean square), and 0.28 eV too low on average. The difference between two contacts was 0.75 eV off, which is worse than the 0.25 eV of predicting none, as it makes barriers vary with the metal far more than measured ones do. Compounds and interface energies are unchecked. That comparison came before the search was made to favour stoichiometric faces, and a rerun of most of its cases was still worse than predicting none. The calculated gaps of ZnO and β-Ga₂O₃ are only 2.50 and 4.19 eV, against a measured 3.35 (as quoted in Allen's thesis, University of Canterbury, 2008) and 4.88 (as quoted by Mock et al., Physical Review B 96, 245205, 2017), so hole barriers are probably too low. So these values are this method's, and aren't known to be a real contact's.", "properties": {}}, "notes": ["on this polar face the barrier is rough, as the potential's slope in the semiconductor's middle is followed in a straight line to the face", "every interface is clean and at 0 K; the search lets the outer 3 to 4 Å of each crystal mix, which for a reactive metal can take up most or all of the contact, as that may be only 11 Å thick", "the search is short and can miss the lowest arrangement, and the barriers have no image lowering or band bending", "the k-mesh is shifted to leave out the zone's centre, so states at a band's very edge aren't sampled; a negative barrier means that the Fermi level lies in the band, and its size is rough", "VASP supplied the band edges' small steps from the k-mesh to the true extrema, and the spin–orbit shift", "in choosing the cells, any more or less O than a stoichiometric face has was priced at whichever end of the semiconductor's range of chemical potentials favours it least", "the search could add or remove outer atoms, so the element that meets the contact needn't be the one that usually ends this face"], "caution": "Some of these results are doubtful; see the notes after them.", "electron_barrier_eV": -1.32, "hole_barrier_eV": 3.82, "hse06_band_gap_eV": 2.5, "interface_energy_J_per_m2": -2.56, "interface_energy_with_no_reservoir_J_per_m2": -0.73, "values_are": "means over the cells", "cells_without_a_result": 0, "barrier_standard_error_eV": 0.27, "barrier_standard_error_is": "from the 0.27 eV by which such a contact's cells usually scatter", "chemical_potentials_against_the_elements_eV": {"Zn": -1.64, "O": -1.64, "Zr": -0.71, "Ge": -1.18}, "cells": [{"contact_face": "(0001)", "contact_strains_percent": [6.0, 6.0], "area_angstrom2": 63.6, "formula": "Ge13O63Zn56Zr26", "electron_barrier_eV": -1.32, "hole_barrier_eV": 3.82, "interface_energy_J_per_m2": -2.56, "rough_electron_barrier_at_the_opposite_face_eV": 0.26, "depth_of_the_deepest_atom_whose_bonding_differs_from_the_bulks_angstrom": 5.5, "k_mesh": [4, 4, 1], "largest_force_eV_per_angstrom": 0.07, "relaxation_settled": true, "thickest_mixed_layer_angstrom": 5.5, "contact_atoms": 39, "contact_atoms_over_3.6_angstrom_from_the_semiconductors": 13, "structure_from_the_learned_potential": {"lattice_angstrom": [[-1.619, 8.415, 0.0], [-6.478, -5.61, 0.0], [-0.402, 5.197, 35.632]], "species": ["O", "Zr", "Zr", "Zr", "Ge", "Ge", "Zr", "Ge", "Zr", "O", "Zr", "O", "Zr", "Zn", "Zn", "O", "O", "O", "O", "Zr", "Zn", "Zn", "Zn", "Zn", "Zn", "O", "O", "O", "O", "O", "O", "O", "Zn", "Zn", "Zn", "Zn", "Zn", "Zn", "Zn", "O", "O", "O", "O", "O", "O", "O", "Zn", "Zn", "Zn", "Zn", "Zn", "Zn", "Zn", "O", "O", "O", "O", "O", "O", "O", "Zn", "Zn", "Zn", "Zn", "Zn", "Zn", "Zn", "O", "O", "O", "O", "O", "O", "O", "Zn", "Zn", "Zn", "Zn", "Zn", "Zn", "Zn", "O", "O", "O", "O", "O", "O", "O", "Zn", "Zn", "Zn", "Zn", "Zn", "Zn", "Zn", "O", "O", "O", "O", "O", "O", "O", "Zn", "Zn", "Zn", "Zn", "Zn", "Zn", "Zn", "Zn", "Zn", "Zn", "Zn", "O", "O", "O", "Zn", "O", "Zn", "O", "O", "Zn", "Zr", "O", "O", "Zr", "O", "Zr", "Ge", "O", "O", "O", "Zr", "O", "Zr", "O", "Zr", "Zr", "Ge", "Ge", "Zr", "Ge", "Zr", "Zr", "Ge", "Ge", "Ge", "Zr", "Zr", "Zr", "Zr", "Zr", "Ge", "Ge", "Ge", "Zr", "Zr", "Zr"], "cartesian_positions_angstrom": [[-4.595, -2.948, -15.844], [-2.998, 1.75, -15.495], [-1.472, 6.333, -15.43], [-6.369, -2.363, -14.531], [-5.315, 0.226, -14.594], [-0.625, 0.457, -14.458], [-3.206, -1.656, -14.462], [-3.118, 4.394, -14.236], [-5.692, 3.172, -14.109], [-2.722, -0.935, -12.44], [-3.721, 0.927, -12.354], [-5.365, 2.388, -12.279], [-2.454, 6.776, -12.275], [-0.574, 1.715, -12.202], [-4.773, -2.8, -12.124], [-2.332, 1.853, -11.363], [-1.609, 8.311, -11.285], [-7.576, 0.223, -11.052], [-4.784, 0.446, -10.695], [-6.362, 1.791, -10.505], [-4.854, 4.638, -10.069], [-4.461, -1.362, -9.992], [-5.784, -3.637, -9.992], [-2.366, 4.911, -9.922], [-3.31, 2.647, -9.895], [-6.461, 1.85, -8.429], [-6.452, -3.739, -8.201], [-1.639, 4.692, -8.138], [-4.83, -0.965, -8.125], [-1.631, -0.983, -8.184], [-3.237, 1.902, -8.124], [-4.907, 4.686, -8.006], [-1.693, 8.374, -7.618], [-6.462, -0.02, -7.572], [-3.165, -0.001, -7.558], [-1.581, 2.809, -7.498], [-4.897, 2.796, -7.472], [-3.292, 5.673, -7.421], [-4.877, -2.793, -7.367], [-4.876, -2.795, -5.446], [-6.474, 0.013, -5.61], [-3.232, 0.012, -5.567], [-4.88, 2.785, -5.533], [0.013, -0.006, -5.629], [-1.608, 2.802, -5.548], [-3.232, 5.604, -5.475], [-6.492, -3.779, -4.89], [-1.595, 4.674, -4.901], [-4.85, -0.896, -4.899], [-6.507, 1.86, -4.897], [-1.614, -0.917, -4.908], [-3.237, 1.868, -4.904], [-4.857, 4.66, -4.886], [-6.478, -3.74, -2.929], [-1.619, 4.675, -2.929], [-4.858, -0.935, -2.929], [-6.478, 1.87, -2.929], [-1.619, -0.935, -2.929], [-3.239, 1.87, -2.929], [-4.858, 4.675, -2.929], [-4.858, -2.805, -2.296], [-6.478, 0.0, -2.296], [-3.239, 0.0, -2.296], [-4.858, 2.805, -2.296], [0.0, 0.0, -2.296], [-1.619, 2.805, -2.296], [-3.239, 5.61, -2.296], [-4.858, -2.805, -0.316], [-6.478, 0.0, -0.316], [-3.239, 0.0, -0.316], [-4.858, 2.805, -0.316], [0.0, 0.0, -0.316], [-1.619, 2.805, -0.316], [-3.239, 5.61, -0.316], [-6.478, -3.74, 0.316], [-1.619, 4.675, 0.316], [-4.858, -0.935, 0.316], [-6.478, 1.87, 0.316], [-1.619, -0.935, 0.316], [-3.239, 1.87, 0.316], [-4.858, 4.675, 0.316], [-6.478, -3.74, 2.296], [-1.619, 4.675, 2.296], [-4.858, -0.935, 2.296], [-6.478, 1.87, 2.296], [-1.619, -0.935, 2.296], [-3.239, 1.87, 2.296], [-4.858, 4.675, 2.296], [-4.858, -2.805, 2.929], [-6.478, 0.0, 2.929], [-3.239, 0.0, 2.929], [-4.858, 2.805, 2.929], [0.0, 0.0, 2.929], [-1.619, 2.805, 2.929], [-3.239, 5.61, 2.929], [-4.918, -2.799, 4.896], [-6.511, 0.032, 4.928], [-3.268, -0.034, 4.95], [-4.812, 2.83, 4.989], [0.006, 0.046, 4.932], [-1.61, 2.78, 4.979], [-3.202, 5.582, 4.909], [-6.501, -3.729, 5.749], [-1.626, 4.642, 5.592], [-4.959, -0.972, 5.585], [-6.464, 1.918, 5.287], [-1.583, -0.971, 5.44], [-3.202, 1.837, 5.578], [-4.872, 4.752, 5.468], [-3.539, -0.54, 7.482], [-5.238, -3.056, 7.78], [-6.088, 0.134, 7.812], [-4.702, 3.146, 8.129], [-1.614, -0.916, 7.453], [-3.389, 1.574, 7.602], [-1.42, 4.958, 7.558], [-3.19, 5.711, 8.313], [-4.92, 4.936, 7.456], [-6.613, -5.261, 7.921], [-6.436, 2.095, 8.26], [-5.97, -2.212, 9.495], [-1.408, 3.418, 8.733], [-3.198, 1.357, 9.646], [-5.057, 0.684, 10.2], [-2.929, -0.825, 9.952], [-4.738, -1.278, 10.813], [-1.804, 8.779, 10.023], [-6.268, 2.525, 10.463], [-3.337, 4.072, 10.338], [-6.506, -1.503, 12.09], [-7.481, 1.034, 11.219], [-6.305, 4.64, 11.178], [-2.906, 7.425, 11.387], [-2.223, 1.096, 11.476], [-6.879, -3.423, 11.232], [-5.232, 2.23, 12.402], [-6.542, 0.578, 13.084], [-5.487, 4.307, 13.16], [-2.696, 4.461, 13.336], [-4.081, -1.021, 13.458], [-3.25, 1.69, 13.248], [-8.16, 3.294, 13.476], [-3.269, 6.898, 14.534], [-6.655, -2.391, 14.256], [-1.887, 1.17, 15.921], [-7.461, 0.022, 15.891], [-5.656, 5.465, 15.872], [-3.345, 3.669, 15.987], [-4.57, 0.034, 16.001], [-7.107, 2.941, 16.001], [-3.379, 6.895, 17.308], [-6.619, -2.463, 17.27], [-4.368, -1.148, 18.703], [-8.208, 3.33, 18.646], [-2.427, 4.425, 18.63], [-6.524, 0.851, 18.62], [-3.066, 1.527, 18.664], [-5.39, 4.204, 18.517]]}, "structure_relaxed_in_r2scan": {"lattice_angstrom": [[-1.619, 8.415, 0.0], [-6.478, -5.61, 0.0], [-0.29, 5.143, 35.677]], "species": ["O", "Zr", "Zr", "Zr", "Ge", "Ge", "Zr", "Ge", "Zr", "O", "Zr", "O", "Zr", "Zn", "Zn", "O", "O", "O", "O", "Zr", "Zn", "Zn", "Zn", "Zn", "Zn", "O", "O", "O", "O", "O", "O", "O", "Zn", "Zn", "Zn", "Zn", "Zn", "Zn", "Zn", "O", "O", "O", "O", "O", "O", "O", "Zn", "Zn", "Zn", "Zn", "Zn", "Zn", "Zn", "O", "O", "O", "O", "O", "O", "O", "Zn", "Zn", "Zn", "Zn", "Zn", "Zn", "Zn", "O", "O", "O", "O", "O", "O", "O", "Zn", "Zn", "Zn", "Zn", "Zn", "Zn", "Zn", "O", "O", "O", "O", "O", "O", "O", "Zn", "Zn", "Zn", "Zn", "Zn", "Zn", "Zn", "O", "O", "O", "O", "O", "O", "O", "Zn", "Zn", "Zn", "Zn", "Zn", "Zn", "Zn", "Zn", "Zn", "Zn", "Zn", "O", "O", "O", "Zn", "O", "Zn", "O", "O", "Zn", "Zr", "O", "O", "Zr", "O", "Zr", "Ge", "O", "O", "O", "Zr", "O", "Zr", "O", "Zr", "Zr", "Ge", "Ge", "Zr", "Ge", "Zr", "Zr", "Ge", "Ge", "Ge", "Zr", "Zr", "Zr", "Zr", "Zr", "Ge", "Ge", "Ge", "Zr", "Zr", "Zr"], "cartesian_positions_angstrom": [[-4.687, -2.804, -15.935], [-3.011, 1.755, -15.488], [-1.497, 6.417, -15.427], [-6.394, -2.309, -14.509], [-5.322, 0.269, -14.609], [-0.57, 0.556, -14.437], [-3.248, -1.68, -14.435], [-3.153, 4.401, -14.257], [-5.694, 3.126, -14.065], [-2.748, -0.942, -12.501], [-3.762, 0.91, -12.333], [-5.406, 2.304, -12.257], [-2.402, 6.976, -12.321], [-0.656, 1.848, -12.192], [-4.794, -2.835, -12.213], [-2.388, 1.843, -11.318], [-1.582, 8.433, -11.155], [-7.646, 0.281, -11.092], [-4.795, 0.354, -10.664], [-6.34, 1.73, -10.459], [-4.893, 4.641, -10.02], [-4.278, -1.432, -9.964], [-5.748, -3.813, -10.058], [-2.465, 5.058, -9.929], [-3.378, 2.714, -9.912], [-6.461, 1.81, -8.385], [-6.442, -3.754, -8.24], [-1.643, 4.69, -8.175], [-4.813, -0.988, -8.115], [-1.607, -0.987, -8.125], [-3.233, 1.901, -8.142], [-4.894, 4.666, -7.898], [-1.667, 8.379, -7.604], [-6.456, -0.062, -7.581], [-3.162, 0.002, -7.571], [-1.575, 2.807, -7.552], [-4.89, 2.776, -7.474], [-3.279, 5.651, -7.4], [-4.889, -2.816, -7.377], [-4.878, -2.798, -5.44], [-6.469, -0.002, -5.607], [-3.224, 0.011, -5.563], [-4.873, 2.768, -5.519], [0.025, -0.005, -5.609], [-1.6, 2.797, -5.578], [-3.221, 5.598, -5.446], [-6.492, -3.773, -4.893], [-1.586, 4.658, -4.904], [-4.84, -0.901, -4.906], [-6.498, 1.846, -4.9], [-1.607, -0.918, -4.915], [-3.223, 1.868, -4.912], [-4.859, 4.652, -4.899], [-6.478, -3.74, -2.929], [-1.619, 4.675, -2.929], [-4.858, -0.935, -2.929], [-6.478, 1.87, -2.929], [-1.619, -0.935, -2.929], [-3.239, 1.87, -2.929], [-4.858, 4.675, -2.929], [-4.858, -2.805, -2.296], [-6.478, 0.0, -2.296], [-3.239, 0.0, -2.296], [-4.858, 2.805, -2.296], [0.0, 0.0, -2.296], [-1.619, 2.805, -2.296], [-3.239, 5.61, -2.296], [-4.858, -2.805, -0.316], [-6.478, 0.0, -0.316], [-3.239, 0.0, -0.316], [-4.858, 2.805, -0.316], [0.0, 0.0, -0.316], [-1.619, 2.805, -0.316], [-3.239, 5.61, -0.316], [-6.478, -3.74, 0.316], [-1.619, 4.675, 0.316], [-4.858, -0.935, 0.316], [-6.478, 1.87, 0.316], [-1.619, -0.935, 0.316], [-3.239, 1.87, 0.316], [-4.858, 4.675, 0.316], [-6.478, -3.74, 2.296], [-1.619, 4.675, 2.296], [-4.858, -0.935, 2.296], [-6.478, 1.87, 2.296], [-1.619, -0.935, 2.296], [-3.239, 1.87, 2.296], [-4.858, 4.675, 2.296], [-4.858, -2.805, 2.929], [-6.478, 0.0, 2.929], [-3.239, 0.0, 2.929], [-4.858, 2.805, 2.929], [0.0, 0.0, 2.929], [-1.619, 2.805, 2.929], [-3.239, 5.61, 2.929], [-4.934, -2.8, 4.893], [-6.506, 0.029, 4.913], [-3.252, -0.042, 4.951], [-4.8, 2.811, 5.008], [0.009, 0.022, 4.926], [-1.606, 2.784, 4.983], [-3.208, 5.561, 4.907], [-6.501, -3.754, 5.738], [-1.616, 4.647, 5.619], [-4.955, -0.96, 5.548], [-6.455, 1.908, 5.291], [-1.574, -0.995, 5.462], [-3.182, 1.827, 5.629], [-4.886, 4.742, 5.48], [-3.538, -0.601, 7.473], [-5.318, -2.988, 7.794], [-6.046, 0.235, 7.912], [-4.678, 3.292, 8.195], [-1.594, -0.945, 7.466], [-3.233, 1.442, 7.641], [-1.33, 5.052, 7.544], [-3.184, 5.705, 8.328], [-5.016, 5.042, 7.439], [-6.645, -5.229, 7.913], [-6.422, 2.221, 8.309], [-6.08, -2.222, 9.495], [-1.473, 3.572, 8.793], [-3.277, 1.294, 9.653], [-5.157, 0.624, 10.068], [-2.984, -0.853, 10.002], [-4.766, -1.396, 10.854], [-1.908, 8.855, 9.959], [-6.394, 2.54, 10.476], [-3.377, 4.071, 10.308], [-6.544, -1.419, 12.079], [-7.571, 1.075, 11.227], [-6.354, 4.702, 11.174], [-2.956, 7.518, 11.442], [-2.294, 1.16, 11.476], [-6.95, -3.407, 11.332], [-5.264, 2.237, 12.299], [-6.554, 0.576, 13.069], [-5.489, 4.312, 13.161], [-2.72, 4.358, 13.348], [-4.079, -1.039, 13.468], [-3.311, 1.679, 13.303], [-8.196, 3.333, 13.502], [-3.223, 6.84, 14.507], [-6.617, -2.368, 14.266], [-1.826, 1.167, 15.936], [-7.405, 0.046, 15.909], [-5.584, 5.446, 15.877], [-3.286, 3.65, 16.02], [-4.513, 0.012, 16.025], [-6.986, 2.919, 15.942], [-3.301, 6.885, 17.332], [-6.555, -2.464, 17.303], [-4.295, -1.13, 18.738], [-8.138, 3.333, 18.626], [-2.384, 4.4, 18.665], [-6.468, 0.866, 18.634], [-3.046, 1.513, 18.682], [-5.312, 4.249, 18.522]]}}], "notes_on_the_results": {"notes": ["in cell 1 one or more of the contact's atoms have at least four O neighbours, as in their oxide, which the mixed layer's thickness can miss; the barrier is that of this reacted interface", "in cell 1 the two interfaces together hold much more O than the semiconductor's formula gives, as the search could add and remove atoms; a real contact with less O to draw on could have another barrier", "at electron barriers under 0.37 eV the Fermi level is inside r²SCAN's own conduction band, whose electrons may hold the barrier up", "in its cell the two crystals have mixed, so the interface isn't abrupt: the barrier there is that of the mixed layer found, and not of the contact's own crystal and face, and the interface energy includes the heat of that reaction, as far as this thin cell and short search let it go", "the search could add or remove atoms at the chemical potentials given, as if from a reservoir, and the interface energy includes what that gained; had the two crystals been their only source, with pure elements left over, the same cells would give −0.73 J/m², or less if those elements reacted in turn"]}, "run_times": ["structure search with the learned potential PET-MAD (158 atoms): 862 s on 16 vCPUs (AMD EPYC).", "r²SCAN relaxation in our DFT code (158 atoms): 191 s on 16 vCPUs (AMD EPYC).", "r²SCAN single point in our DFT code (158 atoms): 930 s on 16 vCPUs (Intel Xeon)."]}